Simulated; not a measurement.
{"property": "hyperfine couplings of a paramagnetic defect, as ESR and ENDOR would see them", "host": "SiGe, ordered as zinc blende (the real alloy is random)", "formula": "SiGe", "defect": "an interstitial B", "symbol": "B_i", "charge": 0, "spin_S": "1/2", "method": "Every coupling is calculated by DFT, and not measured, in the plane-wave PAW program VASP 6.6.1 (a patched build), with the tensors as in Szász, Hornos, Marsman and Gali (Phys. Rev. B 88, 075202). Each is under its method's name: the screened hybrid HSE06; DD-PBE0, an unscreened hybrid with a share of 1/ε∞ = 0.081 of exact exchange (with ε∞ from HSE06 in our DFT code); the meta-GGA r²SCAN; or the GGA PBEsol. With less exact exchange a trapped carrier tends to spread further. The cell has 216 sites, on r²SCAN's lattice from our DFT code, with the Γ point alone, a cutoff of 400 eV and the PAW files B, Ge_GW and Si_GW. The starting structure and the spin came from an earlier search over sites, shapes and spins, in r²SCAN and HSE06 in our DFT code. HSE06 relaxed it at that spin, aiming at forces under 0.05 eV/Å. Each method was then made self-consistent at that one structure and spin, from HSE06's orbitals. To show the one k-point's error, which is probably smaller in the hybrids, PBEsol was also run on a 2×2×2 Monkhorst–Pack mesh. The contact term includes VASP's perturbative term for the core's polarisation at B, which VASP finds with a GGA's potential in every method. It leaves out the frozen core's polarisation at Ge and Si. No quadrupole coupling is given for Ge, as the field gradient there depends too much on the PAW file or on spin–orbit coupling. The calculation is scalar-relativistic, with no spin–orbit coupling, and so has no g shift and no orbital term. It has no vibrations either. Nuclear spins, moments and abundances are from EasySpin's table, after Stone (IAEA INDC(NDS)-0658 and 0650).", "lab_check": "For nuclei other than transition-metal guests' own, the method passed its check against 73 measured couplings of 45 centres: HSE06's median error in a coupling's size was 7%, with 65 within 30%. DD-PBE0's was 7%, r²SCAN's 10% and PBEsol's 19%. HSE06's median error in 16 measured quadrupole couplings' sizes was 8%, and 58 of 71 centres had the point group of their source's model. Signs weren't checked, and many of the measured values were read from abstracts or from others' tables. Another 8 measured centres have no finished calculation.", "known_error": "In tests in HSE06 on a few centres, the largest coupling of the atom with the most spin changed by up to 7% in a cell twice as large (5 centres, in SiC, AlN, Si₃N₄ and HfO₂), by up to 3% with a higher cutoff and finer grids (9 centres), and by under 1% when relaxed further (10). In the first two of those tests, weaker couplings changed by up to 11% and 6%. All of those were at the Γ point. For five more centres in smaller cells of InGaZnO₄, In₂O₃ and ZnO, three of them at a mean-value point, the higher cutoff and finer grids changed none by over 4%. In narrower gaps the spin reaches further, and the errors are larger: for Se⁺ in Si, in PBEsol, 512 sites on a mesh changed the nearest Si's coupling by about 20%, and a weaker one by over a factor of two. Each PAW file was tested on a few small radicals or free ions, against all-electron X2C in PySCF in the same functional, with the coupling's operator by our own code. Each isotope below has VASP's error in a for the worst test with s-like spin, and for the worst with pure p or d spin, whose a comes from polarisation alone, where there was such a test. Those errors are percentages of the all-electron HSE06 value, and a positive one lies on the side away from zero. With p or d spin, much of r²SCAN's and PBEsol's difference from HSE06 in a is this error in the core's treatment, so b and the atoms' spins compare the functionals more fairly. The field gradients weren't tested in that way. Quadrupole couplings of B, Zn, Ga, Ge and In may be somewhat off. Searching 47 defects again, with three times the random moves, found a state that was over 0.1 eV lower at 5 of their 154 stable charges (3%), all in oxides.", "definitions": "Couplings are for H = S·A·I, with the state's whole spin S, and include the sign of the isotope's magnetic moment. The isotropic part a is the contact term. The axial part b is half of the dipolar principal value of largest size, so an axial tensor has a + 2b along its axis and a − b across it. At g = 2, 28.0 MHz splits a line by 1 mT. Vzz is the electric field gradient's principal value of largest size, and η is |Vxx − Vyy|/|Vzz|. In the methods other than HSE06, b and Vzz are from the principal values whose axes lie nearest to HSE06's. An atom's spin is the net spin, in electrons, of all the space that is nearer to it than to any other atom, so a vacancy's is shared among its neighbours. The parts by angular momentum are those within its PAW sphere, which misses much of a diffuse orbital and can take in some of a neighbour's. Places are in Å from the defect's middle. They and the axes are in the Cartesian frame of the primitive cell below. A small v is a vacancy.", "notes": ["In the search this charge was never the lowest, at any Fermi level in the gap, so it would be seen only out of equilibrium, as after light or irradiation."], "structure_in_HSE06": {"in_words": "One B lies between the sites, with 2 Si at 1.95 to 1.96 Å and 1 Ge at 1.98 Å. Of the host's other atoms, these have drawn apart: Ge–Si from 2.40 to 3.31 Å.", "atoms_as_element_x_y_z_spin": ["B 0.00 0.00 0.00 0.01", "Si 0.48 1.33 1.34 0.02", "Si 0.55 -1.32 -1.34 0.02", "Ge -1.94 -0.27 -0.24 0.44", "Ge 1.76 2.82 -0.02 0.01", "Ge 1.76 -0.03 2.83 0.01", "Ge 1.78 -2.83 0.04 0.01"]}, "spin_on_all_atoms_by_element": {"HSE06": {"B": 0.01, "Ge": 0.69, "Si": 0.3}, "DD-PBE0": {"B": 0.01, "Ge": 0.66, "Si": 0.33}, "r²SCAN": {"B": 0.02, "Ge": 0.67, "Si": 0.32}, "PBEsol": {"B": 0.01, "Ge": 0.62, "Si": 0.36}, "PBEsol on the mesh": {"B": 0.02, "Ge": 0.62, "Si": 0.35}}, "isotopes": {"¹¹B": {"I": "3/2", "γ/2π_MHz/T": 13.663, "Q_barn": 0.04059, "natural_abundance_percent": 80.1, "tests_on_radicals": {"with s-like spin": {"all_electron_a_in_HSE06_MHz": 375, "VASP's_error_percent": {"HSE06": 1, "r²SCAN": 2, "PBEsol": 4}}, "with pure p spin": {"all_electron_a_in_HSE06_MHz": -22.0, "VASP's_error_percent": {"HSE06": 99, "r²SCAN": -81, "PBEsol": 5}}, "VASP's_error_in_b_in_HSE06_percent": 2}}, "⁷³Ge": {"I": "9/2", "γ/2π_MHz/T": -1.49, "Q_barn": -0.19, "natural_abundance_percent": 7.73, "tests_on_radicals": {"with s-like spin": {"all_electron_a_in_HSE06_MHz": -209, "VASP's_error_percent": {"HSE06": 1, "r²SCAN": -2, "PBEsol": 1}}, "with pure p spin": {"all_electron_a_in_HSE06_MHz": -60.2, "VASP's_error_percent": {"HSE06": -3, "r²SCAN": -14, "PBEsol": 0}}, "VASP's_error_in_b_in_HSE06_percent": 1}}, "²⁹Si": {"I": "1/2", "γ/2π_MHz/T": -8.465, "natural_abundance_percent": 4.6832, "tests_on_radicals": {"with s-like spin": {"all_electron_a_in_HSE06_MHz": -416, "VASP's_error_percent": {"HSE06": 1, "r²SCAN": -5, "PBEsol": 2}}, "with pure p spin": {"all_electron_a_in_HSE06_MHz": -145, "VASP's_error_percent": {"HSE06": 3, "r²SCAN": -15, "PBEsol": 8}}, "VASP's_error_in_b_in_HSE06_percent": -1}}}, "about_the_shells": "No symmetry was imposed on the runs. The approximate point group has those of the crystal's operations that keep the nearby atoms within 0.07 Å (0.2 Å in a flexible network, if its bonds match), and the main spins and their couplings within 15%, in HSE06 or on a mesh if one was run. Spins and tensors are averaged over it, since the supercell and its k-point often have less symmetry than the defect. Where they split like nuclei by more than that, the group found is too low. A shell is the nuclei of one element that lie about as far from the defect's middle and whose principal values match within about 5% of the largest, by symmetry or by chance. Its values are their mean, and its place, neighbours and axis are those of one of them. Only the defect's own atoms, those with the most spin and the most strongly coupled are given, and none that lies nearly as close to the defect's image in the next cell. The values are for one frozen structure, whose spin can be gathered on fewer atoms than ESR finds. A real centre that hops or tunnels between like distortions shows their average, and one on another of the host's sites may differ.", "approximate_point_group": "Cs", "shells": [{"nucleus": "¹¹B", "count": 1, "role": "the defect's own", "caution": "Some of these results are doubtful; see the notes after them.", "place_Å": "0.00 0.00 0.00", "from_the_nearest_atom_with_the_most_spin_Å": 1.98, "neighbours": "2 Si at 1.95 to 1.96 Å and 1 Ge at 1.98 Å", "spin_on_each_atom": {"HSE06": 0.015, "DD-PBE0": 0.015, "r²SCAN": 0.016, "PBEsol": 0.015, "PBEsol on the mesh": 0.022}, "spin_in_its_sphere_in_HSE06": {"p": 0.005}, "isotropic_a_MHz": {"HSE06": 0.41, "DD-PBE0": 0.71, "r²SCAN": 5.12, "PBEsol": 0.52, "PBEsol on the mesh": 2.4}, "core's_part_of_a_in_HSE06_MHz": -0.86, "axial_b_MHz": {"HSE06": 1.6, "DD-PBE0": 1.39, "r²SCAN": 1.66, "PBEsol": 1.06, "PBEsol on the mesh": 1.62}, "principal_values_in_HSE06_MHz": [3.61, -1.65, -0.74], "axis_of_b_in_HSE06": "0.22 0.69 0.69", "quadrupole_coupling_eQVzz/h_MHz": {"HSE06": 4.75, "DD-PBE0": 4.43, "r²SCAN": 4.57, "PBEsol": 4.05, "PBEsol on the mesh": 4.11}, "η_in_HSE06": 0.08, "notes_on_the_results": {"caution": ["Between the one k-point and the mesh, PBEsol differs by over a third in this shell's largest hyperfine coupling, so every method is rough there."]}}, {"nucleus": "⁷³Ge", "count": 1, "role": "the one with the most spin in HSE06", "place_Å": "-1.94 -0.27 -0.24", "neighbours": "1 B at 1.98 Å and 2 Si at 2.32 Å", "spin_on_each_atom": {"HSE06": 0.442, "DD-PBE0": 0.389, "r²SCAN": 0.426, "PBEsol": 0.325, "PBEsol on the mesh": 0.351}, "spin_in_its_sphere_in_HSE06": {"s": 0.024, "p": 0.209, "d": 0.001}, "isotropic_a_MHz": {"HSE06": -69.6, "DD-PBE0": -55.0, "r²SCAN": -66.4, "PBEsol": -44.9, "PBEsol on the mesh": -53.6}, "axial_b_MHz": {"HSE06": -22.0, "DD-PBE0": -19.6, "r²SCAN": -21.9, "PBEsol": -16.5, "PBEsol on the mesh": -17.7}, "principal_values_in_HSE06_MHz": [-114, -48.1, -47.2], "axis_of_b_in_HSE06": "0.02 0.71 0.71"}, {"nucleus": "²⁹Si", "count": 1, "place_Å": "0.48 1.33 1.34", "from_the_nearest_atom_with_the_most_spin_Å": 3.31, "neighbours": "1 B at 1.95 Å and 3 Ge at 2.38 to 2.45 Å", "spin_on_each_atom": {"HSE06": 0.021, "DD-PBE0": 0.021, "r²SCAN": 0.022, "PBEsol": 0.021, "PBEsol on the mesh": 0.021}, "spin_in_its_sphere_in_HSE06": {"s": 0.008, "p": 0.006, "d": 0.001}, "isotropic_a_MHz": {"HSE06": -71.2, "DD-PBE0": -71.1, "r²SCAN": -74.7, "PBEsol": -70.0, "PBEsol on the mesh": -67.9}, "axial_b_MHz": {"HSE06": -2.08, "DD-PBE0": -1.91, "r²SCAN": -2.02, "PBEsol": -1.64, "PBEsol on the mesh": -2.07}, "principal_values_in_HSE06_MHz": [-75.3, -69.5, -68.7], "axis_of_b_in_HSE06": "0.54 0.60 0.60"}, {"nucleus": "²⁹Si", "count": 1, "place_Å": "0.24 -4.10 -4.09", "from_the_nearest_atom_with_the_most_spin_Å": 5.85, "neighbours": "4 Ge at 2.40 to 2.46 Å", "spin_on_each_atom": {"HSE06": 0.038, "DD-PBE0": 0.038, "r²SCAN": 0.042, "PBEsol": 0.038, "PBEsol on the mesh": 0.036}, "spin_in_its_sphere_in_HSE06": {"s": 0.006, "p": 0.013}, "isotropic_a_MHz": {"HSE06": -57.2, "DD-PBE0": -56.2, "r²SCAN": -61.5, "PBEsol": -54.3, "PBEsol on the mesh": -65.9}, "axial_b_MHz": {"HSE06": -4.02, "DD-PBE0": -3.99, "r²SCAN": -4.32, "PBEsol": -3.89, "PBEsol on the mesh": -3.41}, "principal_values_in_HSE06_MHz": [-65.2, -53.2, -53.1], "axis_of_b_in_HSE06": "-0.57 0.58 0.58"}, {"nucleus": "²⁹Si", "count": 1, "place_Å": "0.55 -1.32 -1.34", "from_the_nearest_atom_with_the_most_spin_Å": 2.92, "neighbours": "1 B at 1.96 Å and 3 Ge at 2.38 to 2.47 Å", "spin_on_each_atom": {"HSE06": 0.019, "DD-PBE0": 0.019, "r²SCAN": 0.016, "PBEsol": 0.019, "PBEsol on the mesh": 0.022}, "spin_in_its_sphere_in_HSE06": {"s": 0.006, "p": -0.001, "d": 0.004}, "isotropic_a_MHz": {"HSE06": -60.2, "DD-PBE0": -59.8, "r²SCAN": -61.5, "PBEsol": -58.7, "PBEsol on the mesh": -49.6}, "axial_b_MHz": {"HSE06": -0.59, "DD-PBE0": -0.4, "r²SCAN": -0.79, "PBEsol": -0.18, "PBEsol on the mesh": 0.17}, "principal_values_in_HSE06_MHz": [-61.4, -59.9, -59.4], "axis_of_b_in_HSE06": "-0.01 0.71 0.71"}, {"nucleus": "²⁹Si", "count": 2, "place_Å": "-2.77 -1.52 1.52", "from_the_nearest_atom_with_the_most_spin_Å": 2.32, "neighbours": "4 Ge at 2.32 to 2.41 Å", "spin_on_each_atom": {"HSE06": 0.035, "DD-PBE0": 0.036, "r²SCAN": 0.033, "PBEsol": 0.034, "PBEsol on the mesh": 0.038}, "spin_in_its_sphere_in_HSE06": {"s": 0.003, "p": 0.003, "d": 0.004}, "isotropic_a_MHz": {"HSE06": -20.6, "DD-PBE0": -21.6, "r²SCAN": -22.8, "PBEsol": -21.3, "PBEsol on the mesh": -21.2}, "axial_b_MHz": {"HSE06": -1.91, "DD-PBE0": -1.99, "r²SCAN": -1.68, "PBEsol": -1.88, "PBEsol on the mesh": -2.16}, "principal_values_in_HSE06_MHz": [-24.4, -19.4, -18.0], "axis_of_b_in_HSE06": "-0.33 -0.39 0.86"}, {"nucleus": "⁷³Ge", "count": 1, "place_Å": "-1.09 -2.64 -2.63", "from_the_nearest_atom_with_the_most_spin_Å": 3.47, "neighbours": "4 Si at 2.41 to 2.47 Å", "spin_on_each_atom": {"HSE06": 0.026, "DD-PBE0": 0.026, "r²SCAN": 0.021, "PBEsol": 0.026, "PBEsol on the mesh": 0.028}, "spin_in_its_sphere_in_HSE06": {"s": 0.006, "p": -0.005, "d": 0.005}, "isotropic_a_MHz": {"HSE06": -23.1, "DD-PBE0": -22.1, "r²SCAN": -23.3, "PBEsol": -20.1, "PBEsol on the mesh": -20.3}, "axial_b_MHz": {"HSE06": 0.72, "DD-PBE0": 0.49, "r²SCAN": 0.86, "PBEsol": 0.26, "PBEsol on the mesh": 0.26}, "principal_values_in_HSE06_MHz": [-24.1, -23.5, -21.7], "axis_of_b_in_HSE06": "-0.40 0.65 0.65"}, {"nucleus": "²⁹Si", "count": 2, "place_Å": "-5.37 -4.24 1.42", "from_the_nearest_atom_with_the_most_spin_Å": 5.5, "neighbours": "4 Ge at 2.37 to 2.40 Å", "spin_on_each_atom": {"HSE06": 0.014, "DD-PBE0": 0.014, "r²SCAN": 0.015, "PBEsol": 0.014, "PBEsol on the mesh": 0.014}, "spin_in_its_sphere_in_HSE06": {"s": 0.002, "p": 0.004}, "isotropic_a_MHz": {"HSE06": -20.8, "DD-PBE0": -22.1, "r²SCAN": -22.3, "PBEsol": -23.4, "PBEsol on the mesh": -20.2}, "axial_b_MHz": {"HSE06": -1.4, "DD-PBE0": -1.34, "r²SCAN": -1.46, "PBEsol": -1.18, "PBEsol on the mesh": -1.47}, "principal_values_in_HSE06_MHz": [-23.6, -19.4, -19.3], "axis_of_b_in_HSE06": "0.53 0.64 -0.56"}], "agreement_between_methods": {"about": "Each is against HSE06. The overlap is 1 − Σ|s − s′|/Σ(|s| + |s′|) over all atoms, and is 1 where their spins are the same. The counts and the mean are over the shells above that have a principal value of 5 MHz or more in HSE06, and the mean is of the changes' sizes, in the principal value whose axis lies nearest to that of HSE06's largest.", "DD-PBE0": {"overlap_of_the_atoms'_spins": 0.94, "shells_with_the_same_sign_of_a": "7 of 7", "same_strongest_shell": true, "mean_change_in_the_largest_principal_value_percent": 5}, "r²SCAN": {"overlap_of_the_atoms'_spins": 0.96, "shells_with_the_same_sign_of_a": "7 of 7", "same_strongest_shell": true, "mean_change_in_the_largest_principal_value_percent": 5}, "PBEsol": {"overlap_of_the_atoms'_spins": 0.87, "shells_with_the_same_sign_of_a": "7 of 7", "same_strongest_shell": true, "mean_change_in_the_largest_principal_value_percent": 10}}, "host_crystal": {"space_group": "F-43m", "primitive_cell_Å": ["2.7734 -2.7734 0.0000", "-2.7734 0.0000 -2.7734", "2.7734 2.7734 0.0000"], "supercell_matrix": [[3, 6, 3], [3, 0, 3], [3, 0, -3]], "nearest_image_Å": 16.6}, "run_times": ["a rough start in PBEsol or PBEsol+U, an HSE06 relaxation, and the couplings in HSE06 and then in the three other methods, and in PBEsol on a mesh, in VASP (217 atoms): 16,696 s on 32 vCPUs (AMD EPYC)."]}